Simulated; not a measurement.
{"step": "AlI3* → AlI2* + I*", "covered_by": "PF3*, 3 in the cell, or 3.0 a nm²", "face": "RhAl(110)", "about": "Part of a network of reactions for the thermal atomic layer deposition of RhAl on itself. The slab was cut from the crystal at rev-vdW-DF2's lattice (a = 2.990 Å), and is 6.4 Å thick, with its lowest 50% of atoms held and Al and Rh outermost. In rev-vdW-DF2 it had the lowest surface energy of 8 endings of 5 low-index faces that aren't polar, each in its smallest cell, at chemical potentials midway between those of the film's equilibria with its two neighbouring solids. In rev-vdW-DF2's tests of this slab with Cl, CO and an adatom, a finer k-mesh than the energies' moved an energy of adsorption by up to 0.04 eV (2.3%), a wider cell (where the site was the same) by 0.009 eV (0.5%), and more held layers by 0.06 eV (3.7%), where the percentages are of those energies' mean size.", "method": "Plane-wave PAW DFT in our DFT code. rev-vdW-DF2 made the structures and vibrations, from starts that learned potentials proposed, and r²SCAN+rVV10, optB88-vdW and RPBE are single points on those structures. optB88-vdW is close kin to rev-vdW-DF2, so their agreement shows little. RPBE has no dispersion, so it binds large fragments too weakly, to the slab and to each other. A star marks what is adsorbed. Energies are electronic, with no zero-point energy unless they say so. PET-MAD ran with D3 dispersion. The slab is Al32Rh32, with its lowest 32 atoms held, in a cell of 1.01 nm² by 25 Å, with a dipole correction. Its k-mesh is 2×2 shifted for structures and 3×3 for energies, which are extrapolated from a Gaussian smearing of 0.2 eV. Each energy had a search for lower electronic states. rev-vdW-DF2's also tested for a magnet, and the other methods have spin only where it found one. In a bond or a structure the slab's atoms are marked (s) and the layer's (l), and z is from the slab's highest atom under the layer alone. Atoms count as bonded within 1.22 times the sum of their covalent radii plus 0.1 Å, and hollows of different stacking aren't told apart. Wavenumbers are with the slab held still, so by the reduced mass the stretch of a bond to one of its atoms is too low, by up to about half where that atom is much the lighter. The layer is held still too, so the stretch of a heavy atom's bond to one of its light atoms can be several times too low. The layer's copies are spectators, and whatever the equation names is added to them. Every structure has that same count, which stay whole on the slab but are arranged anew, and its energy is taken against the layer alone, as its own search arranged it, which needn't be the lowest way. What is added can squeeze the spectators into the rest of a small cell, which can cost more than on a wide face at this coverage. Only a metal atom that is added, bare or in a complex, may bond to spectators, and not if one of its ligands is their like. Any other bond to one counts as another species, and so as another step. Whether such a layer would form, or last at a process's temperature, isn't tested here. Each reactant and product is at its lowest found, in a cell of its own with the whole layer. But AlI3* was sought by landing the free molecule, so a lower form may lie behind a barrier. A path may pass through such a form, and the values still count from the given one.", "the_layer_alone_in_rev-vdW-DF2": {"copies_by_their_bonds": {"P to 1 Rh": 3}}, "search": "The learned potential PET-MAD began 18 scans and 40 guesses with the bonds half made, tried tops in 80 further arrangements of the spectators, and refined the lowest. DFT tried 2 of its lowest paths, and a lower one may exist. Moves between sites, of the spectators too, are taken to be faster than the step.", "known_errors": ["Against 15 barriers of small molecules on Ru, Rh, Ir and NiAl, derived from measurements (three are those of functionals that match molecular beams, one of them RPBE), the mean absolute error was 0.41 eV (46% of the mean size) in rev-vdW-DF2, 0.50 (55%) in r²SCAN+rVV10, 0.35 (39%) in optB88-vdW and 0.16 (18%) in RPBE. On average rev-vdW-DF2 put the 7 from the gas 0.56 eV (77%) too low, the 5 splittings on the surface 0.29 eV (31%) too low and the 3 recombinations 0.28 eV (22%) too high. In rev-vdW-DF2, 29 differences between them of over 0.2 eV (0.87 on average) were 58% off, and 86% had the right sign. So rev-vdW-DF2 missed our pass mark (0.2 eV and 25%, with differences under 50% off and 85% right in sign). RPBE met it. Trends between faces are barely tested. No measured case had a halogen, a precursor or a large ligand, or was on Mo or a silicide.", "In all 26 whole reactions that were checked against tabulated enthalpies (of metal halides, carbonyls and RuO₄), all four methods put the way from the gaseous precursor to the film too far uphill, by a mean 1.6 to 1.9 eV a molecule (47% to 57% of the mean size). Their spread doesn't show this error, and how it's shared among the steps is unknown.", "That check is of clean faces. Among spectators only two values were checked, water's binding among O on Ru and CO's barrier to burning among O on Rh (with 0.44 of a layer, against the measured 0.5), and the mean absolute error was 0.18 eV (20% of the mean size) in rev-vdW-DF2, 0.33 (37%) in r²SCAN+rVV10, 0.18 (21%) in optB88-vdW and 0.27 (30%) in RPBE. These are too few for a pass.", "A lower arrangement may exist. A fragment that is no step's reactant has seldom had such a start.", "Of 161 random states and tops on covered faces, a search twice as long from another seed found one lower by over 0.1 eV for 29 (18%), by 1.12 eV at most, and only a higher one for 25. It found one for 1 of the 2 that had none.", "In 14 random cases with no spin in the narrower cells, VASP's r²SCAN+rVV10 gave the saddles' heights over their two ends within 0.008 eV of this program's on average (1.0% of their mean size), and 0.04 eV at worst."], "outcome": "On the lowest proposed path DFT found no saddle, and its start relaxed straight to the products. The top is no stationary point: DFT relaxed it with its reacting coordinates held where PET-MAD's path was highest, and with springs on any other bond within the adsorbate that was about to part. Its distances from the slab were held too, as a first relaxation slid away from that point or was otherwise unsound.", "top_above_the_reactants_eV": {"covered": {"r²SCAN+rVV10": 0.19, "optB88-vdW": 0.12, "RPBE": 0.17}}, "top_above_the_free_molecule_eV": {"covered": {"rev-vdW-DF2": -2.49, "r²SCAN+rVV10": -2.95, "optB88-vdW": -2.47, "RPBE": -0.35, "range": "2.60 eV, 126% of their mean size (0.48 eV without RPBE)", "signs": "agree"}}, "entrance": "PET-MAD pressed the molecule through the layer onto the slab and lifted it off in several ways, and DFT relaxed only the highest point of the lowest one or two, with the height of its centre held and springs that keep its bonds from stretching far, which can raise it. A point whose layer then moved by over 0.8 Å is passed over, so the easiest way in may be lower. It lay 3.7 Å from the slab, and at -0.07 eV against the free molecule in rev-vdW-DF2. So no clear barrier over the gas was seen, but the potential may hide one further in. The layer moved by up to 0.3 Å in that relaxation, so a point further in may lie higher.", "rates": {"about": "By transition-state theory, at kT/h over the highest in free energy of the top and the two sides, with no tunnelling, diffusion or count of equivalent paths. Where two fragments meet, a constant is per site, and is to be multiplied by both coverages. The adsorbate's atoms vibrate harmonically on a rigid slab, with imaginary modes and those under 50 cm⁻¹ raised to that, which understates the entropy of what is loosely bound. They leave out the layer's own vibrations and the entropy of its arrangements. The products apart have no energy here, so no rise to them is counted.", "°C": [200, 300, 400], "forward": {"rev-vdW-DF2_zero_point_change_to_the_top_eV": 0.0, "rev-vdW-DF2_prefactor_over_the_top_at_300_°C_per_s": "2.9e+12", "log10_rate_constant_per_s": {"rev-vdW-DF2": [10.5, 10.9, 11.1], "r²SCAN+rVV10": [10.4, 10.8, 11.0], "optB88-vdW": [11.2, 11.5, 11.6], "RPBE": [10.6, 11.0, 11.2], "range": [0.8, 0.7, 0.6], "range_without_RPBE": [0.8, 0.7, 0.6]}}, "from_the_gas": {"about": "Of an ideal gas that is trapped at every collision, and then either leaves or takes this step, on 15 sites a nm². It assumes a free way to where the path begins, which may be a ready hole in the layer, so the real chance may be orders of magnitude lower.", "collisions_per_site_and_s_at_10_Pa": [4000.0, 3600.0, 3400.0], "log10_chance_per_collision_if_the_way_in_is_free": {"rev-vdW-DF2": [0.0, 0.0, 0.0], "r²SCAN+rVV10": [0.0, 0.0, 0.0], "optB88-vdW": [0.0, 0.0, 0.0], "RPBE": [-2.2, -2.6, -2.9], "range": [2.2, 2.6, 2.9], "range_without_RPBE": [0.0, 0.0, 0.0]}}}, "in_rev-vdW-DF2": {"apart": {"AlI3*": "Al to 2 Al and 2 Rh; I to 2 Al and 1 Rh; I to 1 Al and 2 Rh"}, "along_the_path": {"top": {"eV_against_the_top_on_the_structures_mesh": 0.0, "parting_Al1–I2_Å": 3.11, "bonded": "Al to 1 Al and 1 Rh; I to 1 Al and 2 Rh; I to 1 Rh"}, "after": {"eV_against_the_top_on_the_structures_mesh": -0.11, "parting_Al1–I2_Å": 3.8, "bonded": "Al to 1 Rh; I to 1 Al and 2 Rh; I to 1 Rh"}}, "at_the_top": {"bonds_to_the_slab_Å": {"Al1–Rh(s)": [2.36], "Al1–Al(s)": [3.09], "I2–Rh(s)": [2.76, 3.24], "I2–Al(s)": [2.82], "I3–Rh(s)": [2.78]}, "own_bonds_Å": {"Al1–I2": 3.11, "Al1–I3": 2.7, "Al1–I4": 2.48}, "bader_charge_e": 0.33, "bader_charges_e": {"Al1": 1.79, "I2": -0.39, "I3": -0.41, "I4": -0.66}, "work_function_eV": {"the_layer_alone": 5.28, "with_it": 5.22}, "wavenumbers_cm-1": "23 35 42 45 57 78 91 101 112 137 218 430", "to_the_nearest_spectators_Å": ["I2–F(l) 3.24", "I2–F(l) 3.35", "I3–P(l) 3.79"], "structure_Å": "Al1 0.00 0.00 2.12; I2 -2.00 2.38 2.25; I3 -1.41 -2.25 2.61; I4 0.92 0.61 4.34; Al(s) -0.60 1.99 -0.17; Rh(s) 0.25 -0.41 -0.19; Rh(s) -3.24 2.06 -0.20; Rh(s) -1.55 4.43 -0.22; Rh(s) -1.50 -2.85 -0.10; F(l) -5.05 1.42 2.75; F(l) 0.29 4.79 2.61; P(l) -3.26 -5.52 2.16"}}, "notes": ["On the clean face's lowest proposed path DFT found no saddle, as it only falls towards the products, so there is no top to compare."], "doubts": ["Some of these results are doubtful; see the notes after them."], "notes_on_the_results": {"doubts": ["AlI3* is 0.14 eV higher in rev-vdW-DF2 in the lowest pose found with no bond past the usual limit.", "In rev-vdW-DF2 1 of 3 starts of AlI3* didn't stay as they were. The lowest of those became AlI2* + I*, 0.34 eV below the given state, which may be short-lived.", "On PET-MAD 13 of 56 starts of AlI3* broke up, so it may split where it reaches the slab, as most of those starts put it in a ready hole in the layer. Its state is only the lowest that stayed whole.", "In rev-vdW-DF2 3 of 4 starts of AlI3* on the clean face didn't stay as they were. The lowest of those became AlI2* + I*, 0.26 eV below the given state, which may be short-lived.", "On PET-MAD 93 of 112 starts of AlI3* on the clean face broke up, so it may split as it lands. Its state is only the lowest that stayed whole."]}, "run_times": ["a search for a fragment's layers with the learned potential PET-MAD (96 atoms): 1,509 s on 16 vCPUs (AMD EPYC).", "anneals by molecular dynamics, and relaxations with a learned potential, and not DFT (76 atoms): 101 s on one shared H100.", "relaxations with a learned potential, and not DFT (76 atoms): 2 s on one shared H100.", "rev-vdW-DF2 relaxation of a slab in our DFT code, 5 runs (76 atoms): 58 to 88 s each on 16 vCPUs (AMD EPYC, Intel Xeon).", "rev-vdW-DF2 single point on a slab in our DFT code, with a search for lower electronic states, 4 runs (76 to 80 atoms): 16 to 454 s each on 16 vCPUs (AMD EPYC, Intel Xeon).", "a search for a fragment's poses with the learned potential PET-MAD (68 atoms): 393 s on 16 vCPUs (AMD EPYC).", "a search for a step's saddles with the learned potential PET-MAD, 2 runs (68 to 80 atoms): 464 to 1,080 s each on 16 vCPUs (AMD EPYC, Intel Xeon).", "a search for a fragment's poses among spectators with the learned potential PET-MAD (80 atoms): 625 s on 16 vCPUs (AMD EPYC).", "rev-vdW-DF2 search for a saddle and its ends in our DFT code, with the learned potential PET-MAD choosing the steps, 3 runs (80 atoms): 174 to 3,670 s each on 16 vCPUs (AMD EPYC, Intel Xeon).", "r²SCAN+rVV10 single point on a slab in our DFT code, with a search for lower electronic states, 2 runs (76 to 80 atoms): 184 to 276 s each on 16 vCPUs (Intel Xeon).", "optB88-vdW single point on a slab in our DFT code, with a search for lower electronic states, 2 runs (76 to 80 atoms): 33 to 78 s each on 16 vCPUs (AMD EPYC, Intel Xeon).", "RPBE single point on a slab in our DFT code, with a search for lower electronic states, 2 runs (76 to 80 atoms): 22 to 64 s each on 16 vCPUs (AMD EPYC, Intel Xeon).", "rev-vdW-DF2 relaxation of a held top in our DFT code, with the learned potential PET-MAD choosing the steps (80 atoms): 166 s on 16 vCPUs (Intel Xeon).", "rev-vdW-DF2 force constants of an adsorbate by finite differences in our DFT code (80 atoms): 498 s on 16 vCPUs (Intel Xeon)."]}